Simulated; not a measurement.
{"material": "amorphous Cu₅₈.₆Zr₄₁.₄", "nominal_atomic_percent": {"Cu": 58.6, "Zr": 41.4}, "how_its_cells_were_made": "The learned potential PET-MAD-S 1.6 cooled 6 melts of about 99 atoms (starting temperature 1600 to 1800 K) at 13 to 14 K/ps, with its pressure corrected to DFT's, to 45% of their starting temperature, and then to 300 K in a few ps. VASP, in r²SCAN at one k-point, without spin, then relaxed each glass's atoms and volume at 0 K. So fast a quench leaves more disorder than a real glass has, and the composition may really crystallise or unmix.", "cell": "Number 3 of 6. One cell's values scatter about the glass's.", "atoms_in_the_cell": {"Cu": 58, "Zr": 41}, "structure": {"method": "A learned potential's quench, relaxed in r²SCAN by VASP.", "cubic_cell_side_angstrom": 11.757, "positions_angstrom": {"Cu": [[8.19, 10.59, 11.3], [11.37, 5.32, 7.73], [7.37, 10.22, 5.69], [8.15, 7.87, 6.41], [6.99, 5.79, 7.28], [1.46, 8.8, 10.62], [7.34, 7.75, 2.16], [10.03, 2.83, 4.44], [7.93, 2.36, 5.85], [7.67, 1.12, 0.4], [5.73, 2.01, 10.83], [3.76, 7.85, 4.8], [9.73, 3.44, 7.66], [9.4, 4.7, 9.7], [5.0, 9.59, 9.53], [2.37, 4.7, 8.92], [5.03, 5.3, 8.58], [2.84, 10.19, 8.61], [3.82, 8.35, 11.42], [5.47, 2.16, 6.55], [9.8, 11.59, 1.24], [1.98, 4.32, 4.48], [2.41, 9.25, 6.39], [7.07, 5.78, 10.03], [9.57, 2.23, 1.8], [11.43, 5.14, 4.75], [9.42, 2.26, 10.18], [10.4, 10.31, 8.34], [5.82, 11.23, 11.29], [4.66, 3.02, 4.08], [4.11, 5.54, 4.39], [6.13, 7.62, 8.56], [2.04, 2.18, 1.51], [10.06, 11.75, 10.3], [7.58, 0.69, 9.67], [6.46, 5.95, 0.79], [6.32, 4.29, 5.34], [7.01, 0.34, 7.12], [0.31, 10.61, 0.15], [11.7, 8.17, 0.96], [8.32, 9.24, 3.81], [11.61, 1.04, 2.99], [4.52, 3.04, 8.86], [2.12, 6.73, 0.52], [4.63, 10.08, 1.48], [2.17, 9.16, 1.42], [5.69, 9.35, 3.8], [5.36, 3.55, 0.91], [4.7, 6.56, 6.62], [1.33, 4.29, 0.03], [9.25, 9.14, 1.4], [5.97, 4.91, 2.89], [2.3, 2.22, 8.21], [10.77, 7.06, 6.18], [1.85, 11.6, 1.92], [0.58, 8.63, 5.01], [11.53, 5.87, 1.31], [10.53, 4.0, 0.07]], "Zr": [[10.06, 7.29, 3.49], [10.31, 9.07, 10.65], [3.25, 4.48, 2.07], [9.01, 5.01, 5.77], [3.28, 7.48, 8.88], [10.0, 9.59, 5.89], [7.73, 9.88, 8.57], [5.01, 9.45, 6.69], [9.25, 7.03, 8.63], [7.15, 3.23, 8.48], [3.11, 0.3, 6.49], [11.46, 10.06, 2.84], [0.01, 3.23, 9.38], [11.74, 1.46, 0.13], [8.83, 4.9, 2.66], [4.49, 7.45, 2.12], [3.61, 3.93, 6.53], [4.22, 5.48, 11.02], [7.16, 10.84, 2.08], [7.84, 3.74, 0.03], [4.67, 1.09, 1.63], [5.7, 0.37, 4.64], [1.55, 6.86, 3.18], [0.41, 2.82, 6.27], [3.06, 10.21, 3.9], [3.0, 11.02, 11.28], [9.61, 0.89, 7.54], [6.57, 8.43, 11.28], [0.46, 8.6, 8.08], [0.26, 6.33, 10.25], [0.35, 11.51, 5.61], [7.17, 2.42, 3.07], [2.4, 1.6, 4.04], [0.1, 3.68, 2.58], [9.24, 0.32, 4.18], [0.79, 0.13, 9.07], [1.72, 6.4, 6.34], [2.93, 2.36, 10.81], [4.97, 0.41, 8.79], [6.61, 6.92, 4.61], [9.15, 6.61, 0.19]]}}, "density": {"method": "The volume that VASP's r²SCAN gave after the learned potential's quench.", "known_error": "Against 31 measured amorphous metals it was 3% high on average, and its root-mean-square error in a change was 9%.", "g_per_cm3": 7.59}, "resistivity": {"method": "Calculated by the Kubo–Greenwood formula, in r²SCAN without spin, by our plane-wave PAW DFT code, at 500 eV on a shifted 3×3×3 mesh. The formula's delta function is broadened to a half-width of 0.1 eV at 1/e of its height. The conductivity is averaged over the axes. The structure is VASP's relaxed one, with no thermal motion, so the temperature enters only by the Fermi function. Spin–orbit coupling, localisation beyond the cell, and a real sample's impurities, voids and surfaces are left out.", "known_error": "It narrowly missed our bar on 93 measured amorphous metals with under 40% of Mn, Fe and Co. It was about 10% low on average, and the root-mean-square error of the logarithm was 26% (32% among films), against 53% for one constant. By a split made afterwards, the 71 that are based on transition metals give 21% against 28%, with 83% of clearly different pairs in the right order, where our bar is 85%. All ten that measure over 300 µΩ cm came out at 0.4 to 0.7 of that. Only one of the 93 held nitrogen, and none was a boride or phosphide of an early transition metal.", "at_300_k_microohm_cm": 173.0, "at_other_broadenings_microohm_cm": {"0.05 eV": 184.0, "0.2 eV": 163.0, "0.4 eV": 158.0}, "notes_on_the_results": {"cautions": ["Among the checked alloys that were calculated at 100 to 200 µΩ cm, one constant did as well as this method (22%), so a small difference from another such alloy may not be real."]}}, "density_of_states": {"method": "Our sums over the same levels, in r²SCAN without spin, by our plane-wave PAW DFT code, each broadened by exp(−x²/s²) with s = 0.15 eV, and counting both spins.", "known_error": "It wasn't checked against measurements. A measured Sommerfeld coefficient is larger than the bare one, by the electrons' coupling to vibrations and spins.", "at_the_fermi_level_per_ev_and_atom": 0.75}, "run_times": ["r²SCAN ground state and Kubo–Greenwood sums in our DFT code (99 atoms): 280 s on 16 vCPUs (AMD EPYC)."]}